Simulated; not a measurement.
{"formula": "Ni9S8", "space_group": "Fm-3m", "property": "magnetic ground state among collinear orders", "method": {"name": "r²SCAN", "program": "dft", "known_error": "On metals of V to Ni other than oxides and halides in our tests, it told rightly whether a magnet has a net moment or is an antiferromagnet in 82 of 96, made strong magnets' net moments 14% too large on average, and gave moments to 13 of 22 that have no magnetic order. Its competing phases and elements may have used any of our builds. Put on one zero, their energies agreed within 0.13 meV per atom in nine of ten, but about one magnetic run in fifty ended in another state."}, "notes": ["The moments are spins alone, and a site's is that within a sphere whose radius is about 0.4 of its atom's shortest bond.", "A label such as Ni1 counts that element's sites, in the structure's order.", "The polarisation is averaged over about 0.1 eV.", "Moments that are too large can reverse the polarisation's sign, as they do in iron.", "In our tests r²SCAN made most magnetic metals' net moments too large, a few by over half. A weak moment can be several times too large, and even a large one may not be real."], "caution": "Some of these results are doubtful; see the notes after them.", "values": {"magnetic_order": "ferromagnetic", "kind_of_order_is_decided_in_this_method": true, "net_moment_μB_per_formula_unit": 4.81, "magnetisation_T": 0.22, "site_moments_μB": {"Ni1": 1.19, "Ni2": 0.34, "S2": 0.1}, "spin_polarisation_at_fermi_level_percent": 51, "list_of_orders": [{"order": "parallel spins", "energy_meV_per_magnetic_atom": 0}, {"order": "spins opposed in 2/3 of the Ni2–Ni2 pairs at 3.48 Å", "energy_meV_per_magnetic_atom": 6.3}, {"order": "no moments", "energy_meV_per_magnetic_atom": 30}]}, "structure": {"cell": {"a": 10.006}, "sites": [["Ni", "4a", 0, 0, 0], ["Ni", "32f", 0.3731, 0.3731, 0.3731], ["S", "8c", 0.25, 0.25, 0.25], ["S", "24e", 0.2428, 0, 0]], "relaxed_in": "r²SCAN", "starting_structure": "a guess, made by putting other elements into another crystal's structure, and relaxing or resizing it with learned potentials"}, "ground_state": {"method": "r²SCAN", "program": "dft", "energy_above_hull_meV_per_atom": 26}, "notes_on_the_results": {"notes": ["By their coarse meshes of k-points, the list's energies can be several meV off.", "Another structure of this formula, one from the Materials Project in space group C222, lies 9 meV per atom below the crystal.", "This is the lowest state found from 20 collinear starts. The list's distances and energies, per Ni, are from rougher runs with fewer k-points, on the structure relaxed from parallel spins. With the full k-points, and relaxed only where that promised a gain, the best other state lies 6.1 meV per Ni higher."]}}